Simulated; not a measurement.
{"formula": "Ba2Ag4Zn3Sn", "space_group": "P-4m2", "property": "electric field gradients and quadrupole couplings", "method": {"name": "r²SCAN", "program": "dft", "known_error": "In our tests on 74 crystals, 83 quadrupole couplings of various elements lay typically 10% from the measured ones, and within 25% four times in five, though small ones can be far off."}, "notes": ["The gradients are for atoms at rest. Vzz is the tensor's principal value of largest size. A coupling is the size of eQVzz/h, for the isotope's tabulated quadrupole moment Q (Stone, IAEA, INDC(NDS)-0833, 2021). A site's number counts its element's sites in the structure's order.", "Spin–orbit coupling is left out, which can move the gradients at and beside Sn. In our tests it moved some heavy elements' by next to nothing, and Bi's in Bi₂Se₃ by over half."], "caution": "Some of these results are doubtful; see the notes after them.", "structure": {"cell": {"a": 4.722, "c": 10.812}, "sites": [["Ba", "2g", 0, 0.5, 0.2442], ["Ag", "1a", 0, 0, 0], ["Ag", "1b", 0.5, 0.5, 0], ["Ag", "2g", 0, 0.5, 0.6378], ["Zn", "1c", 0.5, 0.5, 0.5], ["Zn", "2g", 0, 0.5, 0.8841], ["Sn", "1d", 0, 0, 0.5]], "relaxed_in": "r²SCAN", "starting_structure": "a calculated one from the Alexandria database"}, "values": {"sites": {"Ba": {"Vzz_1e21_V_per_m2": -1.26, "asymmetry": 0.6, "isotope": "137Ba", "quadrupole_coupling_size_MHz": 7.18, "highest_NQR_line_MHz": 3.8}, "Ag1": {"Vzz_1e21_V_per_m2": 8.82, "asymmetry": 0.0}, "Ag2": {"Vzz_1e21_V_per_m2": 8.2, "asymmetry": 0.0}, "Ag3": {"Vzz_1e21_V_per_m2": 7.91, "asymmetry": 0.23}, "Zn1": {"Vzz_1e21_V_per_m2": 2.26, "asymmetry": 0.0, "Vzz_axis": "along c", "isotope": "67Zn", "quadrupole_coupling_size_MHz": 6.66, "highest_NQR_line_MHz": 2.0}, "Zn2": {"Vzz_1e21_V_per_m2": -2.89, "asymmetry": 0.01, "Vzz_axis": "along c (towards a neighbouring Ag)", "isotope": "67Zn", "quadrupole_coupling_size_MHz": 8.54, "highest_NQR_line_MHz": 2.56}, "Sn": {"Vzz_1e21_V_per_m2": -11.0, "asymmetry": 0.0}}}, "ground_state": {"method": "r²SCAN", "program": "dft", "energy_above_hull_meV_per_atom": 84, "magnetic_order": "none"}, "notes_on_the_results": {"notes": ["At Ba, Ag1, Ag2, Ag3 and Sn, a coarser mesh of k-points may change the gradient by up to a quarter, or by 0.04 × 10²¹ V/m² where it is small."]}, "run_times": {"this_property": ["r²SCAN single point with electric field gradients (10 atoms, 1,620 k-points): 27 s on 16 vCPUs (AMD EPYC).", "r²SCAN single point with electric field gradients (10 atoms, 768 k-points): 56 s on 4 vCPUs (AMD EPYC).", "Together these used 11 vCPU-minutes."]}}